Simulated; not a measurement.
{"material": "amorphous Ga₀.₆Si₀.₄O₁.₇ on 4H-SiC", "family": "amorphous insulators on GaN and silicon carbide", "design": {"channel": "4H-SiC", "host": "Ga", "guest": "Si", "share": 0.4, "nitrogen": 0}, "what": "one cell of amorphous Ga₀.₆Si₀.₄O₁.₇", "formula": "Ga26O73Si17", "method": "Quenched from the melt with the learned potential PET-MAD, which also gave the vibrations, and relaxed with its cell in r²SCAN (our DFT code). The gap with vibrations is from one snapshot, so its difference from the gap at rest is noisy. A gap is at Γ. It passes over one filled level for every 20 anions, and up to as many empty ones that are spread over fewer than ten atoms. The optical permittivity is from r²SCAN in VASP.", "check_against_measurements": {"summary": "Barriers for holes were compared with 18 photoemission values from three groups, mostly of simple oxides on GaN. A change of insulator within one group's values was 0.63 eV off, against 1.03 eV for predicting no change, but among the metal oxides alone it was hardly better than predicting no change. Barriers for electrons failed the same check (1.6 eV off, no better than no change), and oxynitrides, the interface's own dipole and the other properties are unchecked.", "properties": {"barrier for holes": {"bar": "missed, with an error in a change of 0.63 eV, where 0.5 was allowed and predicting no change gives 1.03", "least_change_taken_as_resolved": "0.65 eV"}}, "failed": {"barrier for electrons": "an error in a change of 1.63 eV, against a bar of 0.50 and 1.60 for predicting no change"}}, "known_limit": "Against 12 measured cases on GaN and SiC, ten of this method's conduction edges were within about 0.8 eV, as often high as low. MgO's was about 3 eV too low, and that of an oxide of Al and Ti 1.5 eV too high. So a change in the barrier for electrons between insulators was no better than predicting none.", "caveats": ["By our own rule, a cell is partly crystallised if its cations' strongest Bragg peak is over half a perfect crystal's. Glassy ones have 0.15 to 0.4 of it, and some lie between.", "The hybrid's gaps of these glasses can miss those of real films by about 2 eV either way. Silica's is 9.9 eV against a measured 8.9 (Afanas'ev and Stesmans, 2000), and MgO's barriers on GaN are 2.3 eV for holes and 0.1 for electrons, against a measured 1.2 and 2.8 (Supardan and colleagues, 2019)."], "quench_ps": 14.1, "partly_crystallised": false, "density_g_cm3": 3.549, "optical_permittivity_zz": 2.663, "gap_ev": {"r2scan": 3.681, "hse06": 4.889, "dielectric_dependent_pbe0": 6.964, "dielectric_dependent_pbe0_with_vibrations": 6.761}, "cations": {"Ga": {"anions_around": 4.192, "median_bond_angstrom": 1.859}, "Si": {"anions_around": 4.0, "median_bond_angstrom": 1.623}}, "largest_force_left_ev_angstrom": 0.052, "structure_from_learned_potential": {"lattice_angstrom": [[11.777, 0.0, 0.0], [0.0, 11.777, 0.0], [0.0, 0.0, 11.777]], "sites_fractional": [["Ga", 0.4716, 0.1579, 0.5848], ["O", 0.2487, 0.2045, 0.5446], ["O", 0.6687, 0.6093, 0.4416], ["O", 0.2953, 0.5923, 0.7413], ["O", 0.247, 0.7207, 0.5614], ["O", 0.2406, 0.9925, 0.8856], ["Ga", 0.7594, 0.4726, 0.4356], ["Ga", 0.085, 0.3669, 0.013], ["O", 0.9947, 0.372, 0.5388], ["Si", 0.6486, 0.0647, 0.2502], ["O", 0.2202, 0.3612, 0.7181], ["O", 0.887, 0.079, 0.1367], ["Si", 0.3953, 0.5323, 0.8261], ["Si", 0.3599, 0.8297, 0.0487], ["O", 0.6277, 0.333, 0.831], ["O", 0.8872, 0.5635, 0.5028], ["O", 0.9758, 0.3877, 0.1178], ["Si", 0.346, 0.3818, 0.0272], ["O", 0.8194, 0.1745, 0.5251], ["O", 0.4602, 0.6962, 0.615], ["Ga", 0.4313, 0.9697, 0.3745], ["Ga", 0.9109, 0.2234, 0.8746], ["O", 0.9472, 0.9331, 0.3001], ["O", 0.79, 0.5415, 0.2655], ["Ga", 0.9092, 0.5134, 0.1666], ["Ga", 0.8747, 0.3047, 0.6028], ["O", 0.4436, 0.6005, 0.3037], ["O", 0.3439, 0.8133, 0.7586], ["O", 0.0589, 0.5528, 0.6516], ["O", 0.7127, 0.1831, 0.2889], ["O", 0.7457, 0.3949, 0.5837], ["O", 0.412, 0.0233, 0.5286], ["O", 0.4602, 0.4329, 0.7547], ["O", 0.3819, 0.2058, 0.7167], ["Ga", 0.1504, 0.491, 0.7556], ["Si", 0.3333, 0.7099, 0.6618], ["O", 0.8766, 0.5986, 0.0308], ["O", 0.8057, 0.7769, 0.3895], ["O", 0.7837, 0.1798, 0.9636], ["Ga", 0.1319, 0.6253, 0.2923], ["Ga", 0.1267, 0.0953, 0.8743], ["O", 0.4888, 0.2397, 0.4577], ["Si", 0.365, 0.4964, 0.2544], ["O", 0.1544, 0.1442, 0.731], ["O", 0.066, 0.4835, 0.8908], ["O", 0.3828, 0.4048, 0.3567], ["Si", 0.2429, 0.2335, 0.6794], ["Ga", 0.5533, 0.6011, 0.5439], ["O", 0.9912, 0.8387, 0.003], ["O", 0.5994, 0.7387, 0.2227], ["Ga", 0.2093, 0.9297, 0.2355], ["Ga", 0.7158, 0.3311, 0.9603], ["Ga", 0.4709, 0.2874, 0.8238], ["Si", 0.8136, 0.8926, 0.6959], ["O", 0.0943, 0.5558, 0.4259], ["Ga", 0.6197, 0.4089, 0.6822], ["O", 0.5225, 0.0571, 0.2917], ["O", 0.0073, 0.6395, 0.2002], ["Si", 0.2364, 0.8615, 0.8461], ["Ga", 0.1594, 0.8018, 0.4681], ["Ga", 0.9326, 0.733, 0.0944], ["O", 0.1219, 0.8358, 0.7745], ["Ga", 0.7119, 0.6709, 0.2943], ["O", 0.2241, 0.3345, 0.0623], ["O", 0.684, 0.3751, 0.0996], ["O", 0.4261, 0.2854, 0.9689], ["O", 0.8538, 0.3771, 0.8973], ["O", 0.7105, 0.981, 0.6959], ["O", 0.3945, 0.7271, 0.1344], ["O", 0.7976, 0.9566, 0.9762], ["O", 0.0553, 0.2313, 0.9302], ["O", 0.1686, 0.7854, 0.3151], ["O", 0.2601, 0.7852, 0.9598], ["O", 0.8547, 0.2123, 0.7299], ["O", 0.0195, 0.7732, 0.5389], ["O", 0.2774, 0.0066, 0.3548], ["Si", 0.9837, 0.0512, 0.2325], ["O", 0.6111, 0.4021, 0.3535], ["Si", 0.7259, 0.6686, 0.7402], ["Si", 0.0182, 0.5086, 0.5281], ["Si", 0.9178, 0.9178, 0.9197], ["O", 0.3204, 0.4764, 0.9256], ["O", 0.6608, 0.0661, 0.1129], ["O", 0.914, 0.9523, 0.6254], ["Si", 0.8262, 0.8728, 0.2906], ["O", 0.4796, 0.625, 0.8727], ["O", 0.5166, 0.4466, 0.5431], ["O", 0.9808, 0.034, 0.8788], ["O", 0.4098, 0.4401, 0.1353], ["O", 0.2383, 0.5381, 0.2316], ["O", 0.3174, 0.9299, 0.1294], ["O", 0.98, 0.1509, 0.3247], ["O", 0.6, 0.1996, 0.6631], ["O", 0.7264, 0.9648, 0.3052], ["Ga", 0.0523, 0.8903, 0.6492], ["Ga", 0.7368, 0.1267, 0.6543], ["O", 0.874, 0.8466, 0.8103], ["O", 0.7822, 0.7611, 0.6373], ["Si", 0.4961, 0.3696, 0.4256], ["O", 0.1031, 0.0234, 0.1772], ["Ga", 0.9103, 0.5239, 0.8972], ["O", 0.8286, 0.3557, 0.3481], ["Ga", 0.5133, 0.7722, 0.8618], ["Ga", 0.8483, 0.2033, 0.3764], ["Si", 0.7815, 0.0698, 0.0493], ["Ga", 0.2527, 0.0589, 0.5002], ["O", 0.6451, 0.5748, 0.6776], ["O", 0.1568, 0.9444, 0.5428], ["O", 0.4684, 0.8658, 0.9698], ["O", 0.4327, 0.8188, 0.3489], ["Ga", 0.8786, 0.7185, 0.5137], ["O", 0.6549, 0.7649, 0.8062], ["O", 0.8293, 0.6026, 0.7941], ["Si", 0.4667, 0.7272, 0.2525], ["Ga", 0.7027, 0.3408, 0.2437], ["O", 0.8157, 0.792, 0.1802]]}, "structure_after_r2scan": {"lattice_angstrom": [[11.973, 0.076, -0.012], [0.076, 11.775, 0.054], [-0.012, 0.054, 11.477]], "sites_fractional": [["Ga", 0.4637, 0.1527, 0.5932], ["O", 0.2477, 0.2026, 0.5336], ["O", 0.6673, 0.6151, 0.4344], ["O", 0.2997, 0.5944, 0.7388], ["O", 0.2482, 0.7067, 0.5459], ["O", 0.238, 0.9948, 0.8803], ["Ga", 0.7577, 0.4771, 0.4332], ["Ga", 0.0977, 0.3661, 0.0162], ["O", 0.9825, 0.3689, 0.5493], ["Si", 0.6446, 0.0632, 0.2492], ["O", 0.2209, 0.3691, 0.6992], ["O", 0.8829, 0.083, 0.1417], ["Si", 0.3985, 0.5311, 0.8237], ["Si", 0.3538, 0.8267, 0.0426], ["O", 0.6401, 0.3489, 0.8249], ["O", 0.8836, 0.5634, 0.5064], ["O", 0.9927, 0.3904, 0.1255], ["Si", 0.3557, 0.3728, 0.0222], ["O", 0.7899, 0.1803, 0.5353], ["O", 0.4581, 0.7066, 0.6126], ["Ga", 0.43, 0.9624, 0.3723], ["Ga", 0.9169, 0.2204, 0.8812], ["O", 0.9448, 0.9234, 0.2942], ["O", 0.7967, 0.5436, 0.2674], ["Ga", 0.9154, 0.5117, 0.169], ["Ga", 0.8593, 0.3067, 0.6096], ["O", 0.4416, 0.5946, 0.3041], ["O", 0.3188, 0.8224, 0.7376], ["O", 0.0564, 0.554, 0.6525], ["O", 0.7036, 0.1819, 0.2897], ["O", 0.7373, 0.4031, 0.5858], ["O", 0.4097, 0.0219, 0.5272], ["O", 0.4645, 0.4322, 0.7523], ["O", 0.3718, 0.2088, 0.7153], ["Ga", 0.1569, 0.4954, 0.7522], ["Si", 0.3301, 0.7123, 0.6537], ["O", 0.8814, 0.5973, 0.0274], ["O", 0.8028, 0.7772, 0.3918], ["O", 0.7848, 0.1856, 0.9661], ["Ga", 0.1333, 0.6195, 0.2919], ["Ga", 0.1282, 0.1004, 0.8721], ["O", 0.51, 0.2473, 0.4805], ["Si", 0.366, 0.4888, 0.2562], ["O", 0.1483, 0.1549, 0.7256], ["O", 0.0769, 0.4839, 0.8922], ["O", 0.3869, 0.3971, 0.362], ["Si", 0.2398, 0.2383, 0.6706], ["Ga", 0.5518, 0.6176, 0.5349], ["O", 0.9913, 0.8449, 0.0105], ["O", 0.5952, 0.7229, 0.2044], ["Ga", 0.2034, 0.9276, 0.2309], ["Ga", 0.7264, 0.3405, 0.9553], ["Ga", 0.4894, 0.2771, 0.812], ["Si", 0.8161, 0.8981, 0.6935], ["O", 0.0841, 0.543, 0.4212], ["Ga", 0.6184, 0.4366, 0.6868], ["O", 0.5207, 0.0526, 0.2916], ["O", 0.009, 0.6396, 0.2005], ["Si", 0.2278, 0.8652, 0.837], ["Ga", 0.1569, 0.7997, 0.4662], ["Ga", 0.9323, 0.7314, 0.0932], ["O", 0.1057, 0.8467, 0.7796], ["Ga", 0.7136, 0.6727, 0.2838], ["O", 0.2366, 0.321, 0.054], ["O", 0.6944, 0.3851, 0.0975], ["O", 0.4423, 0.2844, 0.9615], ["O", 0.867, 0.3775, 0.8991], ["O", 0.71, 0.9798, 0.7034], ["O", 0.388, 0.7235, 0.1314], ["O", 0.8014, 0.9617, 0.9744], ["O", 0.0596, 0.2324, 0.9353], ["O", 0.1667, 0.782, 0.3092], ["O", 0.258, 0.7846, 0.9505], ["O", 0.8473, 0.211, 0.7384], ["O", 0.0184, 0.7741, 0.5374], ["O", 0.2785, 0.9967, 0.3518], ["Si", 0.9775, 0.0492, 0.2399], ["O", 0.6102, 0.4058, 0.3516], ["Si", 0.7377, 0.671, 0.7442], ["Si", 0.0114, 0.5033, 0.5308], ["Si", 0.9223, 0.9239, 0.9205], ["O", 0.3251, 0.4736, 0.9242], ["O", 0.6591, 0.0658, 0.1087], ["O", 0.909, 0.9576, 0.6141], ["Si", 0.8235, 0.8701, 0.2891], ["O", 0.4823, 0.6224, 0.8715], ["O", 0.5185, 0.4636, 0.5423], ["O", 0.9815, 0.0423, 0.8808], ["O", 0.4125, 0.4316, 0.1361], ["O", 0.2406, 0.5312, 0.2335], ["O", 0.3094, 0.9278, 0.1221], ["O", 0.9641, 0.1378, 0.344], ["O", 0.5777, 0.1763, 0.7038], ["O", 0.7256, 0.9637, 0.3034], ["Ga", 0.0454, 0.896, 0.6444], ["Ga", 0.7238, 0.1308, 0.6757], ["O", 0.8819, 0.8526, 0.8083], ["O", 0.7833, 0.7667, 0.6401], ["Si", 0.5022, 0.3741, 0.4328], ["O", 0.0982, 0.0304, 0.1862], ["Ga", 0.9234, 0.5224, 0.8931], ["O", 0.8228, 0.3511, 0.3506], ["Ga", 0.5411, 0.7573, 0.8932], ["Ga", 0.8333, 0.198, 0.3852], ["Si", 0.7807, 0.0732, 0.05], ["Ga", 0.2516, 0.0551, 0.4979], ["O", 0.6458, 0.594, 0.6772], ["O", 0.156, 0.9421, 0.5412], ["O", 0.4659, 0.8611, 0.9687], ["O", 0.4448, 0.8121, 0.3472], ["Ga", 0.8808, 0.7178, 0.5145], ["O", 0.6785, 0.7528, 0.8379], ["O", 0.8413, 0.5953, 0.7821], ["Si", 0.4672, 0.7188, 0.2469], ["Ga", 0.7003, 0.3396, 0.2432], ["O", 0.8098, 0.7865, 0.1777]]}, "run_times": ["r²SCAN and HSE06 on the channel's crystal in our DFT code (8 atoms): 8 s on 16 vCPUs (Intel Xeon).", "melt, quench and vibrations of the glass with PET-MAD, 6 runs (116 atoms): 2,761 to 3,453 s each on 4 vCPUs (AMD EPYC).", "r²SCAN relaxation of the glass in our DFT code, 6 runs (116 atoms): 217 to 787 s each on 16 vCPUs (AMD EPYC, Intel Xeon).", "levels of the glass in our DFT code, once with HSE06 and twice with dielectric-dependent PBE0, 6 runs (116 atoms): 516 to 884 s each on 16 vCPUs (AMD EPYC, Intel Xeon).", "melt and quench of the insulator on the channel with PET-MAD, 10 runs (288 atoms): 755 to 1,846 s each on 16 vCPUs (AMD EPYC, Intel Xeon).", "r²SCAN relaxation of the stack in our DFT code, 10 runs (384 atoms): 167 to 517 s each on 16 vCPUs (AMD EPYC, Intel Xeon)."]}